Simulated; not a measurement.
{"material": "amorphous Zr₀.₈B₀.₂O₁.₆₃N₀.₁₈ on monolayer MoS₂", "family": "amorphous insulators on monolayer channels", "design": {"channel": "MoS2", "host": "Zr", "guest": "B", "share": 0.2, "nitrogen": 0.1}, "what": "one cell of amorphous Zr₀.₈B₀.₂O₁.₆₃N₀.₁₈", "formula": "Zr30B7N7O60", "method": "Quenched from the melt with the learned potential PET-MAD, which also gave the vibrations, and relaxed with its cell in r²SCAN (our DFT code). The gap with vibrations is from one snapshot, so its difference from the gap at rest is noisy. A gap is at Γ. It passes over one filled level for every 20 anions, and up to as many empty ones that are spread over fewer than ten atoms. The optical permittivity is from r²SCAN in VASP.", "check_against_measurements": {"summary": "This method failed its check, against 20 barriers for holes by photoemission on MoS₂ and WS₂ of one or more layers. A change of insulator was 1.31 eV off (root mean square), where 0.5 was allowed and predicting no change gives 1.28. The values were 1.0 eV off, and the worst, one each of TiO₂ and ZnO, 2.5 eV. Three changes of channel on silica were 0.95 eV off, against 0.57. Six conduction edges by internal photoemission were from 0.4 eV too low to 1.4 eV too high. These figures are from before hydrogen was tethered to the anions in the melt. The channel's gap, which the barrier for electrons subtracts, is unchecked, as are the density, the permittivity and the bonds.", "properties": {}}, "caveats": ["By our own rule, a cell is partly crystallised if its cations' strongest Bragg peak is over half a perfect crystal's. Glassy ones have 0.15 to 0.4 of it, and some lie between.", "The hybrid's gaps of these glasses can miss those of real films by about 2 eV either way. Silica's is 9.9 eV against a measured 8.9 (Afanas'ev and Stesmans, 2000)."], "quench_ps": 14.1, "partly_crystallised": false, "density_g_cm3": 4.811, "optical_permittivity_zz": 4.426, "gap_ev": {"r2scan": 4.002, "hse06": 4.983, "dielectric_dependent_pbe0": 5.531, "dielectric_dependent_pbe0_with_vibrations": 5.364}, "cations": {"B": {"anions_around": 3.0, "median_bond_angstrom": 1.405}, "Zr": {"anions_around": 6.5, "median_bond_angstrom": 2.146}}, "largest_force_left_ev_angstrom": 0.034, "structure_from_learned_potential": {"lattice_angstrom": [[11.019, 0.0, 0.0], [0.0, 11.019, 0.0], [0.0, 0.0, 11.019]], "sites_fractional": [["O", 0.275, 0.5881, 0.5678], ["Zr", 0.0248, 0.3365, 0.2059], ["Zr", 0.112, 0.9311, 0.4739], ["Zr", 0.0811, 0.8617, 0.1945], ["O", 0.4684, 0.0021, 0.2744], ["O", 0.8699, 0.3287, 0.928], ["O", 0.7483, 0.7298, 0.0557], ["Zr", 0.3948, 0.8367, 0.2984], ["B", 0.9469, 0.3276, 0.8325], ["Zr", 0.8391, 0.0422, 0.2697], ["O", 0.9101, 0.9205, 0.1345], ["O", 0.9306, 0.2525, 0.7298], ["Zr", 0.2074, 0.2703, 0.7726], ["Zr", 0.9553, 0.0635, 0.7768], ["O", 0.5886, 0.5166, 0.5348], ["O", 0.3129, 0.2676, 0.9199], ["O", 0.9847, 0.9006, 0.875], ["O", 0.7043, 0.0368, 0.1352], ["Zr", 0.5928, 0.7849, 0.7909], ["O", 0.0863, 0.7449, 0.5071], ["Zr", 0.4345, 0.172, 0.3498], ["B", 0.543, 0.1829, 0.5967], ["O", 0.7906, 0.2602, 0.444], ["O", 0.5911, 0.1624, 0.9538], ["N", 0.48, 0.1118, 0.5235], ["Zr", 0.4102, 0.5495, 0.8957], ["O", 0.9653, 0.0086, 0.5775], ["Zr", 0.4508, 0.68, 0.5509], ["O", 0.6276, 0.9217, 0.9285], ["Zr", 0.49, 0.3096, 0.0296], ["N", 0.284, 0.1272, 0.6907], ["O", 0.1051, 0.1369, 0.8731], ["Zr", 0.9059, 0.347, 0.5431], ["N", 0.8181, 0.0754, 0.8967], ["O", 0.183, 0.9031, 0.6486], ["O", 0.3722, 0.7761, 0.6995], ["O", 0.4072, 0.1666, 0.1231], ["Zr", 0.2589, 0.5497, 0.1761], ["O", 0.7805, 0.798, 0.8017], ["O", 0.8275, 0.4858, 0.4234], ["N", 0.6024, 0.2404, 0.686], ["Zr", 0.876, 0.6462, 0.1451], ["Zr", 0.6526, 0.0803, 0.7935], ["O", 0.7824, 0.0415, 0.6609], ["O", 0.0161, 0.6403, 0.757], ["O", 0.5287, 0.4074, 0.8753], ["B", 0.8392, 0.0158, 0.5524], ["O", 0.1266, 0.2373, 0.5818], ["O", 0.5334, 0.9571, 0.7232], ["B", 0.3114, 0.5084, 0.6696], ["O", 0.4389, 0.5363, 0.7014], ["N", 0.5194, 0.6967, 0.3656], ["Zr", 0.6148, 0.4383, 0.6992], ["O", 0.3765, 0.9888, 0.9566], ["O", 0.6602, 0.5993, 0.7905], ["O", 0.2358, 0.0705, 0.4853], ["O", 0.3946, 0.4617, 0.0657], ["O", 0.6122, 0.7451, 0.6028], ["O", 0.6235, 0.5224, 0.2901], ["Zr", 0.836, 0.6377, 0.7189], ["O", 0.136, 0.2085, 0.1363], ["O", 0.6562, 0.334, 0.1064], ["O", 0.1662, 0.7816, 0.8655], ["O", 0.2739, 0.7363, 0.1806], ["O", 0.0534, 0.3953, 0.8337], ["Zr", 0.2342, 0.1213, 0.0167], ["Zr", 0.7334, 0.359, 0.2956], ["Zr", 0.8091, 0.8843, 0.9777], ["Zr", 0.9829, 0.6158, 0.4161], ["N", 0.0032, 0.7169, 0.0028], ["O", 0.4655, 0.8402, 0.118], ["B", 0.0503, 0.8025, 0.9148], ["Zr", 0.1788, 0.7248, 0.6761], ["O", 0.4667, 0.7176, 0.9143], ["Zr", 0.1884, 0.3888, 0.4657], ["O", 0.2142, 0.8952, 0.3228], ["Zr", 0.5228, 0.0115, 0.0807], ["O", 0.2469, 0.5476, 0.7846], ["O", 0.3012, 0.293, 0.3693], ["O", 0.1824, 0.9394, 0.064], ["B", 0.2152, 0.1463, 0.5829], ["O", 0.2879, 0.3876, 0.6402], ["O", 0.8017, 0.4537, 0.6723], ["Zr", 0.1011, 0.5666, 0.9198], ["N", 0.8658, 0.2167, 0.2005], ["O", 0.0024, 0.9732, 0.3294], ["O", 0.7876, 0.0012, 0.4428], ["O", 0.1416, 0.5002, 0.3189], ["O", 0.8232, 0.6966, 0.315], ["O", 0.1086, 0.4687, 0.0801], ["Zr", 0.3204, 0.8151, 0.0048], ["O", 0.8506, 0.6851, 0.549], ["O", 0.3996, 0.5281, 0.2924], ["O", 0.0352, 0.6931, 0.2482], ["Zr", 0.3717, 0.9684, 0.6295], ["Zr", 0.7732, 0.2097, 0.034], ["B", 0.5117, 0.5766, 0.3083], ["O", 0.3807, 0.848, 0.4847], ["O", 0.8775, 0.4664, 0.1863], ["O", 0.0361, 0.4875, 0.5425], ["O", 0.0282, 0.3098, 0.3856], ["O", 0.2623, 0.6228, 0.9948], ["O", 0.5767, 0.2658, 0.3197], ["Zr", 0.6988, 0.6389, 0.439]]}, "structure_after_r2scan": {"lattice_angstrom": [[10.934, 0.124, 0.039], [0.124, 11.012, 0.11], [0.039, 0.11, 11.097]], "sites_fractional": [["O", 0.2764, 0.5907, 0.5749], ["Zr", 0.0196, 0.3248, 0.196], ["Zr", 0.1121, 0.9367, 0.4729], ["Zr", 0.0843, 0.8613, 0.1969], ["O", 0.4757, 0.9983, 0.2756], ["O", 0.8678, 0.3231, 0.9303], ["O", 0.7424, 0.7364, 0.0664], ["Zr", 0.3959, 0.8371, 0.2994], ["B", 0.9453, 0.3251, 0.8346], ["Zr", 0.8343, 0.0342, 0.2692], ["O", 0.913, 0.9202, 0.1313], ["O", 0.9317, 0.2535, 0.7323], ["Zr", 0.2076, 0.2769, 0.7711], ["Zr", 0.9562, 0.0634, 0.7747], ["O", 0.5892, 0.5165, 0.5377], ["O", 0.3112, 0.2638, 0.9164], ["O", 0.9835, 0.8986, 0.8707], ["O", 0.7035, 0.0325, 0.1319], ["Zr", 0.5929, 0.7839, 0.7933], ["O", 0.0866, 0.7504, 0.5073], ["Zr", 0.4361, 0.1712, 0.3466], ["B", 0.5387, 0.1848, 0.5956], ["O", 0.7999, 0.2623, 0.4455], ["O", 0.5885, 0.1592, 0.9526], ["N", 0.4768, 0.1147, 0.5227], ["Zr", 0.4122, 0.5475, 0.8978], ["O", 0.9655, 0.0221, 0.5727], ["Zr", 0.4526, 0.6823, 0.5544], ["O", 0.6261, 0.92, 0.9276], ["Zr", 0.4871, 0.3047, 0.0297], ["N", 0.2738, 0.1294, 0.6871], ["O", 0.1036, 0.1372, 0.8713], ["Zr", 0.9157, 0.3477, 0.5423], ["N", 0.8158, 0.0731, 0.8942], ["O", 0.1785, 0.907, 0.6482], ["O", 0.3703, 0.7771, 0.7007], ["O", 0.4059, 0.1614, 0.1228], ["Zr", 0.26, 0.5523, 0.1801], ["O", 0.78, 0.7922, 0.8054], ["O", 0.8343, 0.4874, 0.4244], ["N", 0.5979, 0.2399, 0.6844], ["Zr", 0.8718, 0.6441, 0.1475], ["Zr", 0.6491, 0.0788, 0.7925], ["O", 0.7807, 0.0382, 0.6618], ["O", 0.02, 0.638, 0.7545], ["O", 0.5301, 0.4033, 0.8764], ["B", 0.8376, 0.0208, 0.5518], ["O", 0.1212, 0.2514, 0.5775], ["O", 0.5304, 0.9565, 0.7234], ["B", 0.3158, 0.5071, 0.6731], ["O", 0.4412, 0.5372, 0.7052], ["N", 0.5217, 0.698, 0.3699], ["Zr", 0.6175, 0.4359, 0.7008], ["O", 0.3756, 0.9869, 0.9569], ["O", 0.6611, 0.5953, 0.7934], ["O", 0.2281, 0.0796, 0.4832], ["O", 0.3918, 0.4563, 0.0661], ["O", 0.6127, 0.7441, 0.6066], ["O", 0.6304, 0.5245, 0.2933], ["Zr", 0.8383, 0.6344, 0.7201], ["O", 0.1337, 0.195, 0.1347], ["O", 0.6528, 0.3294, 0.1057], ["O", 0.1643, 0.7751, 0.8654], ["O", 0.2692, 0.7405, 0.1813], ["O", 0.05, 0.3942, 0.8379], ["Zr", 0.231, 0.1152, 0.0099], ["Zr", 0.7355, 0.3582, 0.2969], ["Zr", 0.8105, 0.8814, 0.9768], ["Zr", 0.9897, 0.6204, 0.4168], ["N", 0.9924, 0.7087, 0.9934], ["O", 0.4636, 0.8377, 0.1194], ["B", 0.0459, 0.7969, 0.9112], ["Zr", 0.1777, 0.7278, 0.6773], ["O", 0.4657, 0.7163, 0.9155], ["Zr", 0.1986, 0.4001, 0.4643], ["O", 0.2163, 0.9059, 0.3204], ["Zr", 0.5231, 0.0068, 0.0802], ["O", 0.249, 0.5356, 0.79], ["O", 0.3055, 0.3009, 0.3616], ["O", 0.175, 0.9347, 0.0556], ["B", 0.2065, 0.1538, 0.5804], ["O", 0.2972, 0.3872, 0.6377], ["O", 0.8056, 0.4521, 0.6719], ["Zr", 0.1017, 0.5629, 0.9228], ["N", 0.8626, 0.209, 0.2007], ["O", 0.9966, 0.9639, 0.3306], ["O", 0.7846, 0.0036, 0.4448], ["O", 0.1601, 0.5327, 0.3391], ["O", 0.8245, 0.6986, 0.3174], ["O", 0.11, 0.4659, 0.0889], ["Zr", 0.3194, 0.8135, 0.006], ["O", 0.852, 0.6843, 0.5516], ["O", 0.4076, 0.5356, 0.2846], ["O", 0.0325, 0.6932, 0.2407], ["Zr", 0.3703, 0.9724, 0.6277], ["Zr", 0.7692, 0.2043, 0.0339], ["B", 0.5178, 0.5815, 0.309], ["O", 0.3782, 0.8523, 0.4853], ["O", 0.8706, 0.4616, 0.1826], ["O", 0.0405, 0.4884, 0.5425], ["O", 0.0383, 0.3274, 0.3709], ["O", 0.2613, 0.6223, 0.9982], ["O", 0.5797, 0.2623, 0.3196], ["Zr", 0.7037, 0.6371, 0.4431]]}, "run_times": ["r²SCAN and HSE06 on the channel in our DFT code, 2 runs (3 to 12 atoms): 8 to 30 s each on 16 vCPUs (AMD EPYC, Intel Xeon).", "melt, quench and vibrations of the glass with PET-MAD, 6 runs (104 atoms): 1,571 to 3,755 s each on 4 vCPUs (AMD EPYC).", "r²SCAN relaxation of the glass in our DFT code, 6 runs (104 atoms): 183 to 572 s each on 16 vCPUs (AMD EPYC).", "levels of the glass in our DFT code, once with HSE06 and twice with dielectric-dependent PBE0, 6 runs (104 atoms): 199 to 357 s each on 16 vCPUs (AMD EPYC, Intel Xeon).", "melt and quench of the film with PET-MAD, 16 runs (127 atoms): 1,242 to 2,470 s each on 4 vCPUs (AMD EPYC, Intel Xeon).", "relaxation of the sheet on the film with PET-MAD and D3, 16 runs (163 atoms): 419 to 796 s each on 4 vCPUs (AMD EPYC).", "r²SCAN+rVV10 relaxation of the stack in our DFT code, 16 runs (163 atoms): 75 to 118 s each on 16 vCPUs (AMD EPYC, Intel Xeon)."]}